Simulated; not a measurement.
{"formula": "Cu4Si", "space_group": "I4/m", "property": "phonon-limited electrical resistivity", "method": {"name": "Harmonic phonons and their coupling to the electrons by linear response in r²SCAN, without spin–orbit coupling, and then the Boltzmann equation, whose result our own script scales to the converged plasma energy", "program": "dft", "known_error": "In our tests it gave 0.35 to 1.6 times the measured resistivities of 37 compounds, and typically 0.85 times."}, "notes": ["The mesh of phonons stands for a supercell 11 Å wide. The electrons' smearing of 0.4 eV, with which the phonons were calculated, can hide a weak charge-density wave. For the sums over the Fermi surface, the phonons and their coupling were interpolated onto a much denser mesh.", "The resistivity that is given without an axis is the inverse of the conductivity's mean over directions, the mean free path is a mean too, and the plasma energy a root mean square.", "In our tests on 20 superconductors, λ in r²SCAN was typically 1.5 times the value inferred from experiment."], "caution": "Some of these results are doubtful; see the notes after them.", "structure": {"cell": {"a": 5.626, "c": 3.653}, "sites": [["Cu", "8h", 0.1988, 0.3923, 0], ["Si", "2a", 0, 0, 0]], "relaxed_in": "r²SCAN", "starting_structure": "a calculated one from the Alexandria database"}, "values": {"resistivity_300K_microohm_cm": 5.7, "resistivity_by_axis_300K_microohm_cm": {"a": 5.6, "c": 5.8}, "resistivity_rise_300K_percent_per_K": 0.37, "resistivity_77K_microohm_cm": 0.79, "resistivity_of_8nm_wire_along_best_of_three_axes_300K_microohm_cm": 16, "current_weighted_mean_free_path_300K_nm": 17, "drude_lifetime_300K_fs": 15, "electronic_thermal_conductivity_by_wiedemann_franz_300K_W_per_m_K": 130, "plasma_energy_eV": 7.5, "plasma_energy_by_axis_eV": {"a": 7.7, "c": 7.3}, "root_mean_square_fermi_speed_1e6_m_per_s": 0.98, "states_of_both_spins_at_fermi_level_per_eV_per_atom": 0.26, "electron_phonon_coupling_lambda": 0.27, "transport_electron_phonon_coupling": 0.29, "phonon_energy_below_which_half_of_the_transport_coupling_lies_meV": 18, "phonon_energy_below_which_half_of_the_resistivity_at_77K_lies_meV": 15}, "ground_state": {"method": "r²SCAN", "program": "dft", "energy_above_hull_meV_per_atom": 32, "magnetic_order": "none"}, "notes_on_the_results": {"notes": ["In μΩ cm, the resistivity is 1207 times the transport coupling, λ_tr, over the square of the plasma energy in eV, times 0.94 for how fully 300 K excites the phonons, and times 0.97 for the rest: the current favours the states that scatter least, and the bands change within kT of the Fermi level. The rise with temperature and the value at 77 K are by Ziman's formula, which at 77 K lay 10 to 80% above the full Boltzmann equation in our tests.", "The wire is a square one along b, the best of three directions at right angles, whose walls scatter every electron diffusely. Wires in other directions may differ: in our two tests on cubic metals, they gave up to 7% more in NiAl, and about twice as much in ReO₃.", "The mean free path isn't scaled to the converged plasma energy, and its convergence with the mesh for the Fermi surface wasn't checked. With an eighth of the points on the mesh for the Fermi surface, the resistivity comes out 1% higher, and the wire's differs by 1%. The full mesh's density of states is within 3% of the converged one. The phonons' own mesh wasn't refined.", "The remaining notes are on the crystal's structure and ground state.", "The crystal lies 32 meV per atom above another structure of this formula, one from our own calculations in space group P2_13."]}, "run_times": {"this_property": ["r²SCAN single point, 2 runs (5 atoms): 5 s (160 k-points) and 13 s (2,048 k-points) on 4 vCPUs (AMD EPYC).", "r²SCAN relaxation (5 atoms, 640 k-points, 5 steps): 15 s on 4 vCPUs (AMD EPYC).", "r²SCAN DFPT electron–phonon coupling with its ground state, Boltzmann resistivity and Eliashberg equations (5 atoms, 648 k-points, 24-point q-mesh, 12,288-point fine k- and q-mesh): 13 min on 60 vCPUs (Intel Xeon).", "Together these used 13 vCPU-hours."]}}